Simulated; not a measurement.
{"formula": "ErPt", "space_group": "Pnma", "property": "plasma frequency and Fermi velocity", "method": {"name": "r²SCAN", "program": "Our DFT code and BoltzTraP2 26.3.1", "known_error": "In our tests on 28 metals, its plasma frequencies missed the measured ones by 13% in the median and were mostly too high, most of all in the magnets Fe and FeSn, at 1.7 and 2.6 times the measured."}, "notes": ["BoltzTraP2 interpolated the bands from 520 irreducible k-points. The sums over the Fermi surface are at 300 K, without spin–orbit coupling. The plasma frequency is Drude's, unscreened. All electrons are taken to have one mean free path λ, which isn't calculated. Correlations that make electrons heavier are left out.", "The remaining notes are on the crystal's structure and ground state.", "Er is calculated as trivalent, with its 4f electrons held in the core, so their moment and levels are left out. Its PAW file is pslibrary's, regenerated with an added f projector that was set by agreement with VASP.", "The ground state's values with spin–orbit coupling are our DFT code's without it, plus the changes that VASP finds in r²SCAN, since our DFT code can't add it with our PAW files that hold 4f electrons in the core."], "values": {"plasma_frequency_eV": 4.09, "rms_fermi_velocity_1e5_m_per_s": 5.14, "resistivity_times_mean_free_path_1e-16_ohm_m2": 16.0, "lowest_plasma_frequency_eV": 3.38, "highest_plasma_frequency_eV": 4.58, "resistivity_times_mean_free_path_along_best_axis_1e-16_ohm_m2": 13.0, "resistivity_times_mean_free_path_along_worst_axis_1e-16_ohm_m2": 23.0}, "structure": {"cell": {"a": 6.927, "b": 4.46, "c": 5.488}, "sites": [["Er", "4c", 0.1828, 0.25, 0.142], ["Pt", "4c", 0.0437, 0.25, 0.6567]], "relaxed_in": "r²SCAN", "starting_structure": "a calculated one from the Materials Project"}, "ground_state": {"method": "r²SCAN", "program": "our DFT code", "energy_above_hull_meV_per_atom": 0, "magnetic_order_without_4f_moments": "none"}, "notes_on_the_results": {"notes": ["The plasma frequency is 4.58 eV along b, 4.22 along a and 3.38 along c, with a root mean square of 4.09. On their own k-mesh, these sums have 0.51 states per eV and atom at the Fermi level.", "The resistivity times λ is 13.0 × 10⁻¹⁶ Ω m² along b, 14.8 along a and 23.0 along c, with a harmonic mean of 16.0."]}, "run_times": {"this_property": ["Our DFT code, r²SCAN single point with band energies (8 atoms, 240 k-points, bands at 84 k-points): 16 s on 4 vCPUs (AMD EPYC).", "Our DFT code, r²SCAN single point with band energies, 4 runs (8 atoms, 240 k-points): from 8 s (bands at 210 k-points) to 16 s (bands at 320 k-points) on 16 vCPUs (AMD EPYC), summing to 49 s.", "BoltzTraP2, band interpolation and Boltzmann transport, 3 runs (8 atoms, 4 bands): from 4 s (84 irreducible k-points) to 5 s (520 irreducible k-points) on 4 vCPUs (AMD EPYC), summing to 14 s.", "Together these used 15 vCPU-minutes."]}}